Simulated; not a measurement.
{"formula": "Ag4SbSe4", "space_group": "C2/m", "property": "Bader charges", "method": {"name": "r²SCAN+rVV10, with Bader's analysis of the density", "program": "our DFT code", "known_error": "In our tests on over 100 crystals, our DFT code's and VASP's mean charges of an element differed by 0.01 e in the median, and by about 0.3 e at most, in perchlorates, where our DFT code's match a calculation with all the electrons."}, "notes": ["Sites are numbered by element in the order of the structure's list, and are given only where an element's atoms differ by 0.05 e or more.", "A Bader charge is not an oxidation state: in a salt it's usually smaller, and in an alloy it also counts how the atoms share the space.", "Our own script averages the atoms' charges, and gives any maximum of the density on a bond between two like atoms of a non-metal or metalloid to those atoms.", "Electrons between the atoms, as in an electride, count as an atom's unless the density has a maximum there.", "The values leave out spin–orbit coupling."], "caution": "The crystal's structure or ground state is in some doubt; see the notes after the results.", "values": {"mean_charges_e": {"Ag": 0.31, "Sb": 1.04, "Se": -0.57}, "charges_of_unlike_sites_e": {"Ag1": 0.37, "Ag2": 0.26}, "mean_basin_volumes_Å3": {"Ag": 19.8, "Sb": 21.0, "Se": 25.0}}, "structure": {"cell": {"a": 12.53, "b": 3.935, "c": 10.795, "beta": 131.21}, "sites": [["Ag", "4i", 0.1076, 0, 0.7315], ["Ag", "4i", 0.3539, 0, 0.6036], ["Sb", "2a", 0, 0, 0], ["Se", "4i", 0.2804, 0, 0.3192], ["Se", "4i", 0.4103, 0, 0.0997]], "relaxed_in": "r²SCAN+rVV10", "starting_structure": "a calculated one from the Alexandria database"}, "ground_state": {"method": "r²SCAN+rVV10", "program": "our DFT code", "energy_above_hull_meV_per_atom": 69, "magnetic_order": "none"}, "notes_on_the_results": {"notes": ["The remaining notes are on the crystal's structure and ground state.", "The crystal's relaxation moved far from the starting structure."]}, "run_times": {"this_property": ["Our DFT code, r²SCAN+rVV10 single point with Bader charges (9 atoms, 480 k-points): 11 s on 16 vCPUs (AMD EPYC)."]}}